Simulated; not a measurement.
{"fragment": "EtCpH", "formula": "C7H10", "abbreviations": {"EtCpH": "1-ethylcyclopentadiene, C7H10"}, "face": "CoAl(110)", "about": "Part of a network of reactions for the thermal atomic layer deposition of CoAl on itself. The slab was cut from the crystal at rev-vdW-DF2's lattice (a = 2.839 Å), and is 6.2 Å thick, with its lowest 50% of atoms held and Al and Co outermost. It's the face that NiAl and RhAl have lowest in rev-vdW-DF2, and its surface energy is 5% above that of CoAl's own lowest, (210), at the middle of the film's range of chemical potentials. In rev-vdW-DF2's tests of this slab with Cl, CO and an adatom, a finer k-mesh than the energies' moved an energy of adsorption by up to 0.02 eV (0.8%), a wider cell (where the site was the same) by 0.006 eV (0.3%), and more held layers by 0.04 eV (1.9%), where the percentages are of those energies' mean size. The clean slab has no moment in rev-vdW-DF2, but r²SCAN+rVV10 has a magnetic state that is 41 meV an atom lower, which isn't used.", "method": "Plane-wave PAW DFT. rev-vdW-DF2 made the structures and vibrations, from starts that learned potentials proposed, and r²SCAN+rVV10, optB88-vdW and RPBE are single points on those structures. optB88-vdW is close kin to rev-vdW-DF2, so their agreement shows little, and RPBE has no dispersion, so it binds large fragments too weakly. A star marks what is adsorbed. Each fragment is alone in its cell on a clean face, where a film that grows is crowded and rough. Energies are electronic, with no zero-point energy unless they say so. The slab is Al32Co32, with its lowest 32 atoms held, in a cell of 0.91 nm² by 25 Å, with a dipole correction. Its k-mesh is 2×2 shifted for structures and 3×3 shifted for energies, which are extrapolated from a Gaussian smearing of 0.2 eV. Each energy had a search for lower electronic states. rev-vdW-DF2's also tested for a magnet, and the other methods have spin only where it found one. Free molecules and solids were relaxed in rev-vdW-DF2 too, in cells and meshes of their own, and each method has one cutoff for them and the slab. Atoms count as bonded within 1.22 times the sum of their covalent radii plus 0.1 Å, and hollows of different stacking aren't told apart. Wavenumbers are with the slab held still, so by the reduced mass the stretch of a bond to one of its atoms is too low, by up to about half where that atom is much the lighter.", "search": "The learned potential PET-MAD relaxed 112 starts, which were made by docking it at random sites. It then tried 96 changes to the lowest. Another learned potential relaxed 144 more starts. DFT relaxed 3 of the proposed structures.", "known_errors": ["Against 9 binding energies of H, O and small molecules on Ru, Rh and Ir, derived from measurements, the mean absolute error was 0.33 eV (29% of the mean size) in rev-vdW-DF2, 0.49 (43%) in r²SCAN+rVV10, 0.33 (29%) in optB88-vdW and 0.29 (25%) in RPBE. In rev-vdW-DF2, all of them were too strong. RPBE's error is mostly that of NH₃ and two alkanes, which it binds too weakly or not at all. In rev-vdW-DF2, 7 differences between them of over 0.2 eV (0.61 on average) were 25% off, and 100% had the right sign. So rev-vdW-DF2 missed our pass mark (0.2 eV and 25%, with differences under 50% off and 85% right in sign). Trends between faces are barely tested. No measured case had a halogen, a precursor or a large ligand, or was on Mo or a compound.", "A random 75 early fragments were searched again, about three times as hard and from another seed. In rev-vdW-DF2 that found a state over 0.1 eV lower (3% of a mean formation energy) in 6 of them, by at most 0.8 eV. The larger ones among them had had about 50 to 65 starts on PET-MAD, where later ones have 112."], "first_starts_that_became_something_else_on_PET-MAD": {"cyclo[C(CH2CH3)CCHCHCH2]* + H*": 2, "cyclo[C(CHCH3)CH2CHCHCH]* + H*": 1, "cyclo[C(CH2CH3)CH2CH(CH)CH]*": 1}, "adsorption_energy_eV": {"reaction": "EtCpH(g) → EtCpH*", "rev-vdW-DF2": -2.0, "r²SCAN+rVV10": -2.39, "optB88-vdW": -1.83, "RPBE": -0.3, "range": "2.09 eV, 128% of their mean size (0.56 eV without RPBE)", "signs": "agree"}, "formation_energy_eV": {"reaction": "7 CH4(g) → EtCpH* + 9 H2(g)", "rev-vdW-DF2": 5.1, "r²SCAN+rVV10": 5.63, "optB88-vdW": 5.25, "RPBE": 7.65, "range": "2.55 eV, 43% of their mean size (0.53 eV without RPBE)", "signs": "agree"}, "desorption": {"about": "Whole, by detailed balance with an ideal gas, assuming that every collision sticks with no barrier, on 15 sites a nm². It may react sooner. The adsorbate's atoms vibrate harmonically on a rigid slab, with imaginary modes and those under 50 cm⁻¹ raised to that, which understates the entropy of what is loosely bound.", "°C": [200, 300, 400], "rev-vdW-DF2_zero_point_change_on_adsorbing_eV": -0.01, "free_energy_of_adsorption_at_10_Pa_eV": {"rev-vdW-DF2": [-0.54, -0.24, 0.07], "r²SCAN+rVV10": [-0.93, -0.63, -0.32], "optB88-vdW": [-0.37, -0.06, 0.24]}, "log10_rate_constant_per_s": {"rev-vdW-DF2": [-1.9, 1.8, 4.4], "r²SCAN+rVV10": [-6.0, -1.6, 1.4], "optB88-vdW": [0.0, 3.3, 5.7], "range": [6.0, 4.9, 4.3]}, "unbound_at_this_structure_or_too_weakly_bound_for_a_rate_in": ["RPBE"]}, "in_rev-vdW-DF2": {"bonded": "C to 1 Co (×2); C to 1 Al and 1 Co (×2)", "bonds_to_the_slab_Å": {"C8–Co(s)": [2.12], "C9–Co(s)": [2.08], "C9–Al(s)": [2.48], "C11–Co(s)": [2.08], "C11–Al(s)": [2.45], "C13–Co(s)": [2.06]}, "own_bonds_Å": {"C1–C5": 1.52, "C5–C8": 1.52, "C8–C9": 1.44, "C9–C11": 1.5, "C11–C13": 1.45, "C8–C15": 1.54, "C13–C15": 1.53}, "bader_charge_e": -0.8, "bader_charges_e": {"C1": 0.02, "C5": 0.05, "C8": -0.14, "C9": -0.26, "C11": -0.27, "C13": -0.19, "C15": -0.03}, "work_function_eV": {"clean": 5.0, "with_it": 3.88}, "d_band_centre_of_the_bonded_atoms_when_clean_eV": -0.72, "largest_move_of_a_slab_atom_Å": 0.23, "wavenumbers_cm-1": "81 105 121 140 182 231 248 287 342 359 413 468 561 594 709 741 791 839 863 909 915 934 957 971 1012 1037 1045 1093 1105 1161 1221 1242 1253 1286 1310 1330 1356 1370 1421 1426 1449 2687 2818 2856 2868 2889 2961 3008 3016 3026 3042", "poses_and_their_eV_above_it_on_the_structures_mesh": [["C to 1 Co (×2); C to 1 Al and 1 Co (×2)", 0.0], ["C to 1 Co (×2); C to 1 Al and 1 Co (×2)", 0.05]], "structure_Å": "C1 0.00 0.00 2.86; H2 -0.33 -0.39 1.87; H3 1.01 -0.39 3.04; H4 -0.68 -0.45 3.60; C5 -0.07 1.52 2.92; H6 0.12 1.82 3.97; H7 -1.11 1.85 2.72; C8 0.89 2.32 2.05; C9 2.26 1.93 1.85; H10 2.67 1.01 2.29; C11 3.13 3.16 1.81; H12 4.13 3.12 2.27; C13 2.28 4.31 1.94; H14 2.68 5.21 2.43; C15 0.92 3.81 2.43; H16 0.91 3.89 3.54; H17 0.03 4.40 2.11; Co(s) 1.27 1.85 0.02; Al(s) 3.79 1.77 -0.10; Co(s) 2.87 4.10 -0.02"}, "run_times": ["a search for a fragment's poses with the learned potential PET-MAD (81 atoms): 723 s on 16 vCPUs (AMD EPYC).", "relaxations with a learned potential, and not DFT (81 atoms): 25 s on one shared H100.", "rev-vdW-DF2 relaxation of a slab, 4 runs (64 to 81 atoms): 17 to 105 s each on 16 vCPUs (AMD EPYC).", "rev-vdW-DF2 single point on a slab, with a search for lower electronic states, 3 runs (64 to 81 atoms): 11 to 329 s each on 16 vCPUs (AMD EPYC).", "r²SCAN+rVV10 single point on a slab, with a search for lower electronic states, 2 runs (64 to 81 atoms): 66 to 68 s each on 16 vCPUs (AMD EPYC).", "optB88-vdW single point on a slab, with a search for lower electronic states, 2 runs (64 to 81 atoms): 23 to 49 s each on 16 vCPUs (AMD EPYC).", "RPBE single point on a slab, with a search for lower electronic states, 2 runs (64 to 81 atoms): 18 to 23 s each on 16 vCPUs (AMD EPYC).", "rev-vdW-DF2 force constants of an adsorbate by finite differences in the DFT code, 3 runs (81 atoms): 299 to 721 s each on 16 vCPUs (AMD EPYC, Intel Xeon)."]}